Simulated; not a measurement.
{"formula": "YNiSb", "space_group": "F-43m", "property": "the gap and the moments in a hybrid functional", "method": {"name": "a hybrid functional, starting from the crystal as relaxed in r²SCAN", "program": "dft", "settings": {"hybrid": "PBE0"}, "run_in": "PBE0", "as_run": ["The DFT code calculated the crystal as relaxed in r²SCAN, with no atom moved, in PBE0, which has 25% exact exchange at every range, with the rest of exchange and correlation from PBE."], "in_general": "Bands and any moments are made self-consistent in the hybrid from the ground state's magnetic order, with atoms held and without spin–orbit coupling. The less a crystal screens, the more exact exchange it needs. In our tests against 125 nonmagnetic solids' measured gaps, HSE06 was mostly nearer where PBE0 gave under 5 eV, which averaged 0.5 too wide. PBE0 was nearer above. Beyond 6.5 eV both fell short. The DFT code gives the levels and the moments, and our own scripts find the band edges among them."}, "notes": ["The DFT code calculated the crystal as relaxed in r²SCAN, with no atom moved, in PBE0, which has 25% exact exchange at every range, with the rest of exchange and correlation from PBE."], "structure": {"cell": {"a": 6.33}, "sites": [["Y", "4a", 0, 0, 0], ["Ni", "4c", 0.25, 0.25, 0.25], ["Sb", "4b", 0.5, 0.5, 0.5]], "relaxed_in": "r²SCAN", "starting_structure": "a measured one from the Crystallography Open Database"}, "values": {"band_gap_by_PBE0_in_eV": 1.03}, "notes_on_the_results": {"notes": ["Band gap (PBE0): 1.03 eV, indirect, from Γ to X. The least direct gap is 2.05 eV, at a point near k = (0.13, 0.04, 0.01). r²SCAN's own gap is 0.40 eV, and its least direct gap is 1.30 eV. Here k is in the reciprocal axes of the conventional cell."]}, "run_times": {"this_calculation": ["PBE0 single point (3 atoms, 6×6×6 k-mesh): 6 s on 16 vCPUs (AMD EPYC).", "PBE0 single point with band energies (3 atoms, 6×6×6 k-mesh, bands at 1 k-point): 24 s on 16 vCPUs (Intel Xeon).", "Together these used 8.0 vCPU-minutes."]}}